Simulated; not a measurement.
{"material": "amorphous Si₇₉Mg₁₅Al₆ oxide", "family": "silicate glasses and oxynitrides", "design": {"base": "Si", "second": "Al", "second_percent": 6, "third": "Mg", "third_percent": 15, "fourth": null, "fourth_percent": 0, "nitrogen": 0}, "nominal_atomic_percent": {"Al": 2.13, "Mg": 5.32, "O": 64.54, "Si": 28.01}, "method": "One cell of this glass, which learned potentials quenched from the melt and DFT then relaxed. One cell's values scatter about the glass's. Springs kept the hot anions from pairing. So fast a quench leaves more disorder than a real glass has, and the composition may really crystallise or unmix. VASP then calculated the cells in r²SCAN+rVV10 at one k-point, without spin. A cell counts as relaxed if no force is over 0.15 eV/Å. A learned potential proposes how the ions follow a strain or a field, and directions in which it slides are pinned. That can leave one cell's modulus a fifth too high. The moduli are Voigt's averages, an upper bound. Neighbours are counted within 1.32 times the cation's usual distance to its three nearest anions, and their means are over the cations. The mean bond length averages each kind of bond's median. The formation energy is from the elements' crystals and molecules, whose runs had their own cutoff and k-meshes, with no correction. The electrons' responses are plain r²SCAN's. The spectrum is of independent electrons on a finer mesh, with the empty bands raised by HSE06's shift. Tauc's line is fitted where α is 30,000 to 200,000 per cm, and no gap is given where it ends well below the cells' lowest transitions. The index is at 633 nm, from ε∞ in a finite field, with that spectrum's dispersion.", "check_against_measurements": {"summary": "Against measurements on dense films and bulk glasses of oxides and oxynitrides, this method's mean error, and its root-mean-square error in a change, were: density 1% low and 5% (45 cases); Young's modulus 18% low and 21% (29 cases); index 1% high and 3% (34 cases); dielectric constant κ 3% low and 37% (76 cases); Tauc gap 13% low and 23% (31 cases, and 1 with no value). Over amorphous materials of all sorts, they were 1% high and 2% for 50 bond lengths, and 1% high and 13% for 53 coordination numbers. No formation energy or thermal conductivity was compared.", "properties": {"density": {"bar": "met", "least_change_taken_as_resolved": "12%"}, "Young's modulus": {"bar": "missed, with an error in a change of 21% (23% among films), against a bar of 11% and 64% for predicting no change", "least_change_taken_as_resolved": "26%"}, "refractive index": {"bar": "missed, with an error in a change of 4.1% among films, against a bar of 3.5% and 19% for predicting no change", "least_change_taken_as_resolved": "7%"}, "dielectric constant κ": {"bar": "missed, with an error in a change of 37% (45% among films), against a bar of 15% and 90% for predicting no change", "least_change_taken_as_resolved": "57%"}, "Tauc gap": {"bar": "missed, with an error in a change of 23%, against a bar of 9% and 39% for predicting no change", "least_change_taken_as_resolved": "26%"}, "mean bond length": {"bar": "missed, with an error in a change of 2.7% among films, against a bar of 2% and 22% for predicting no change", "least_change_taken_as_resolved": "4%"}, "mean coordination number": {"bar": "missed, with an error in a change of 13% (15% among films), against a bar of 10% and 69% for predicting no change", "least_change_taken_as_resolved": "17%"}}}, "atoms_in_the_cell": {"Al": 2, "Mg": 5, "O": 64, "Si": 28}, "density_g_per_cm3": 2.25, "youngs_modulus_gpa": 58.582, "mean_coordination": 4.057, "mean_bond_length_angstrom": 1.693, "formation_energy_ev_per_atom": -2.971, "static_dielectric_constant": 4.601, "refractive_index": 1.477, "tauc_gap_ev": 6.676, "bulk_modulus_gpa": 29.107, "shear_modulus_gpa": 25.152, "electronic_dielectric_constant": 2.156, "hse06_gap_between_levels_at_gamma_ev": 5.888, "failures": [], "structure_from_the_learned_potential": {"cubic_cell_side_angstrom": 11.369, "positions_angstrom": {"Al": [[2.866, 4.764, 4.035], [10.373, 4.422, 1.873]], "Mg": [[6.688, 8.55, 8.57], [5.094, 6.604, 10.789], [6.763, 0.215, 7.338], [8.179, 8.111, 0.616], [0.544, 5.967, 4.604]], "O": [[6.886, 4.078, 5.277], [6.787, 8.613, 4.517], [9.631, 6.359, 8.133], [4.775, 9.843, 1.021], [8.835, 4.118, 7.037], [0.252, 1.965, 9.977], [11.128, 5.845, 2.679], [1.223, 7.881, 2.036], [10.568, 8.642, 9.024], [8.137, 0.416, 11.125], [8.127, 4.735, 9.59], [1.833, 2.324, 2.878], [11.249, 7.769, 6.602], [7.714, 2.592, 1.259], [10.644, 3.164, 3.056], [6.299, 4.331, 2.768], [7.106, 9.62, 6.943], [7.486, 1.801, 6.641], [2.31, 0.324, 9.714], [3.17, 6.486, 9.636], [9.229, 9.11, 5.433], [4.71, 8.145, 3.036], [3.29, 7.717, 7.282], [4.926, 6.933, 5.305], [5.636, 10.999, 3.177], [4.973, 8.164, 9.469], [6.666, 2.545, 10.252], [9.325, 10.919, 8.899], [5.443, 5.059, 9.592], [7.974, 9.115, 10.336], [8.727, 4.963, 1.809], [1.459, 6.249, 0.142], [2.561, 0.106, 5.189], [5.182, 0.337, 5.787], [2.481, 6.093, 5.272], [3.689, 7.387, 0.837], [9.807, 8.029, 1.647], [2.455, 9.087, 9.282], [3.537, 0.575, 2.027], [0.764, 6.564, 8.85], [6.575, 4.765, 0.297], [4.304, 3.915, 4.383], [5.767, 0.904, 0.78], [0.258, 10.14, 5.285], [0.649, 10.583, 8.047], [1.244, 4.092, 4.545], [3.38, 10.719, 7.48], [6.644, 10.958, 9.116], [6.24, 7.63, 0.817], [10.947, 3.961, 0.296], [1.189, 11.147, 3.034], [1.327, 0.974, 0.721], [7.55, 11.104, 4.863], [4.248, 5.313, 7.191], [1.563, 4.264, 9.894], [10.544, 4.055, 9.009], [4.235, 9.404, 5.258], [0.347, 1.477, 4.859], [6.139, 2.006, 3.945], [6.365, 3.893, 7.756], [11.099, 7.802, 4.114], [11.359, 10.745, 10.524], [6.546, 6.681, 7.816], [2.65, 5.632, 2.532]], "Si": [[4.951, 11.281, 1.728], [1.989, 0.889, 2.152], [6.179, 0.499, 4.437], [0.108, 3.553, 10.224], [5.203, 8.31, 4.544], [6.725, 4.161, 10.15], [5.693, 5.366, 7.944], [4.933, 8.302, 1.465], [7.38, 4.164, 1.595], [0.583, 2.763, 3.853], [10.776, 10.241, 9.093], [3.811, 10.8, 5.924], [9.259, 4.801, 8.431], [1.706, 5.861, 9.968], [11.04, 7.471, 2.439], [1.041, 0.022, 4.633], [7.996, 10.685, 9.904], [7.687, 9.573, 5.465], [10.901, 7.337, 8.165], [3.512, 7.926, 8.883], [2.264, 6.758, 1.458], [7.436, 3.364, 6.635], [10.784, 8.777, 5.382], [0.971, 0.674, 10.585], [5.856, 3.606, 4.132], [3.694, 6.517, 6.266], [2.211, 10.535, 8.591], [7.088, 1.584, 0.154]]}}, "structure_relaxed_by_dft": {"cubic_cell_side_angstrom": 11.359, "positions_angstrom": {"Al": [[2.85, 4.755, 4.033], [10.369, 4.422, 1.865]], "Mg": [[6.689, 8.535, 8.572], [5.093, 6.587, 10.785], [6.746, 0.215, 7.342], [8.173, 8.103, 0.617], [0.551, 5.969, 4.593]], "O": [[6.87, 4.084, 5.28], [6.787, 8.602, 4.521], [9.615, 6.363, 8.122], [4.767, 9.832, 1.021], [8.82, 4.108, 7.038], [0.245, 1.962, 9.949], [11.123, 5.844, 2.669], [1.23, 7.886, 2.035], [10.56, 8.632, 9.034], [8.145, 0.414, 11.119], [8.113, 4.744, 9.588], [1.828, 2.332, 2.883], [11.248, 7.778, 6.608], [7.715, 2.598, 1.253], [10.622, 3.164, 3.051], [6.303, 4.332, 2.767], [7.1, 9.613, 6.948], [7.464, 1.793, 6.624], [2.311, 0.322, 9.705], [3.176, 6.472, 9.628], [9.227, 9.1, 5.432], [4.712, 8.129, 3.03], [3.29, 7.705, 7.281], [4.926, 6.912, 5.302], [5.637, 10.989, 3.175], [4.976, 8.157, 9.471], [6.663, 2.535, 10.239], [9.313, 10.907, 8.884], [5.423, 5.043, 9.583], [7.969, 9.102, 10.321], [8.725, 4.973, 1.792], [1.452, 6.244, 0.138], [2.568, 0.107, 5.169], [5.182, 0.331, 5.782], [2.476, 6.09, 5.264], [3.684, 7.376, 0.835], [9.801, 8.035, 1.644], [2.447, 9.069, 9.283], [3.534, 0.583, 2.027], [0.764, 6.554, 8.841], [6.561, 4.762, 0.292], [4.294, 3.913, 4.371], [5.773, 0.898, 0.785], [0.268, 10.133, 5.278], [0.647, 10.569, 8.039], [1.23, 4.096, 4.546], [3.375, 10.694, 7.469], [6.63, 10.964, 9.122], [6.239, 7.615, 0.812], [10.947, 3.955, 0.295], [1.18, 11.149, 3.022], [1.332, 1.002, 0.713], [7.553, 11.092, 4.858], [4.233, 5.29, 7.177], [1.57, 4.253, 9.878], [10.531, 4.067, 9.003], [4.236, 9.387, 5.254], [0.346, 1.481, 4.861], [6.137, 2.009, 3.945], [6.359, 3.881, 7.759], [11.094, 7.794, 4.113], [11.349, 10.739, 10.52], [6.526, 6.671, 7.814], [2.638, 5.624, 2.531]], "Si": [[4.946, 11.271, 1.73], [1.986, 0.902, 2.145], [6.184, 0.501, 4.435], [0.111, 3.549, 10.208], [5.203, 8.292, 4.54], [6.711, 4.151, 10.134], [5.674, 5.352, 7.938], [4.929, 8.29, 1.46], [7.377, 4.17, 1.587], [0.571, 2.766, 3.854], [10.766, 10.232, 9.089], [3.809, 10.786, 5.915], [9.243, 4.807, 8.426], [1.709, 5.852, 9.956], [11.035, 7.472, 2.438], [1.042, 0.028, 4.625], [7.988, 10.676, 9.894], [7.687, 9.565, 5.469], [10.893, 7.334, 8.162], [3.513, 7.917, 8.882], [2.258, 6.752, 1.455], [7.424, 3.357, 6.629], [10.783, 8.773, 5.381], [0.971, 0.68, 10.572], [5.847, 3.606, 4.127], [3.688, 6.505, 6.26], [2.209, 10.518, 8.586], [7.09, 1.579, 0.152]]}}, "run_times": ["melt and quench on the learned potential PET-MAD-S 1.6 (with VASP's single points, to correct its pressure), 6 runs (99 to 101 atoms): 2,895 to 7,710 s each on 4 vCPUs (AMD EPYC, Intel Xeon).", "r²SCAN+rVV10 relaxation in VASP, 6 runs (99 to 101 atoms): 273 to 766 s each on 16 vCPUs (AMD EPYC).", "r²SCAN response to a field in VASP, 4 runs (99 to 101 atoms): 953 to 3,322 s each on 16 vCPUs (AMD EPYC).", "r²SCAN+rVV10 force constants in VASP, 4 runs (99 to 101 atoms): 433 to 880 s each on 16 vCPUs (AMD EPYC).", "r²SCAN+rVV10 elastic constants in VASP, 6 runs (99 to 101 atoms): 689 to 1,094 s each on 16 vCPUs (AMD EPYC, Intel Xeon).", "HSE06 levels in VASP, 4 runs (99 to 101 atoms): 106 to 375 s each on 16 vCPUs (AMD EPYC, Intel Xeon).", "r²SCAN optical spectrum in VASP, 4 runs (99 to 101 atoms): 388 to 688 s each on 16 vCPUs (AMD EPYC, Intel Xeon).", "r²SCAN response to a field in VASP (again, by damped steps, as the Born charges had missed their sum rule) (99 atoms): 1,387 s on 16 vCPUs (AMD EPYC)."]}